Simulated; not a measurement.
{"formula": "VFe4Pd", "space_group": "F-43m", "property": "magnetocrystalline anisotropy and orbital moments", "method": {"name": "r²SCAN with spin–orbit coupling, by second variation with a local stand-in for r²SCAN's exchange–correlation kernel in the spins' response", "program": "dft", "known_error": "We haven't tested its orbital moments against measurements."}, "notes": ["Orbital moments are means over a site's atoms, within atomic spheres, in second variation, and positive where parallel to the atom's spin.", "The finest k-mesh has 512 points, with 55 empty bands and a smearing of 0.1 eV.", "The remaining notes are on the crystal's structure and ground state.", "r²SCAN puts the magnetic metals Cr, Fe and Co too low in energy beside many of their compounds, so one that has been made can seem unstable, most of all where that element is among its competing phases.", "r²SCAN can give a metal moments that are too large, or that the real one lacks, and can choose the wrong order."], "structure": {"cell": {"a": 6.768}, "sites": [["V", "4a", 0, 0, 0], ["Fe", "16e", 0.6258, 0.6258, 0.6258], ["Pd", "4c", 0.25, 0.25, 0.25]], "relaxed_in": "r²SCAN", "starting_structure": "a calculated one from the Alexandria database"}, "values": {"anisotropy_constant_MJ_per_m3": null, "spin_magnetisation_T": 1.23, "orbital_moments_μB": {"spins along a": {"V": -0.031, "Fe": 0.041, "Pd": 0.037}}}, "ground_state": {"method": "r²SCAN", "program": "dft", "energy_above_hull_meV_per_atom": 90, "magnetic_order": "ferrimagnetic"}, "notes_on_the_results": {"notes": ["In the calculated order, spins are parallel out to 2.41 Å, and opposed in all of the Fe–V pairs at 2.80 Å. The real crystal's pattern can be another.", "Spin–orbit coupling is added to the collinear state by second variation. In r²SCAN the spin moments within atomic spheres are V −2.33, Fe 2.74, Pd 0.27 μB.", "The crystal and its order are cubic, so to second order in the coupling no direction is favoured. The fourth-order constant that is left isn't calculated. In a metal it is usually some hundredths of a MJ/m³, but can be much more where an atom has a large orbital moment."]}, "run_times": {"this_property": ["r²SCAN single point with force-theorem magnetic anisotropy (6 atoms, 8×8×8 k-mesh, spin-polarised): 55 s on 4 vCPUs (Intel Xeon)."]}}